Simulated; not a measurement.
{"formula": "Na2ScPaSe4", "space_group": "P2/m", "property": "band gap", "method": {"name": "HSE06, without phonons or spin–orbit coupling", "program": "dft", "known_error": "In our tests HSE06 left no gap in two magnets that are measured to have one of about 1 eV or more."}, "notes": ["The calculation keeps the crystal's symmetry, so it could miss a gap that needs orbitals or charges to order, or atoms to pair.", "The remaining notes are on the crystal's structure and ground state.", "Few compounds of Pa have been made, so a missing competing phase is likelier than usual.", "A partly filled 5f shell has several states in r²SCAN, and a calculation can end in one that is up to 0.1 eV per atom above the lowest, with another gap and another ranking of the magnetic orders.", "r²SCAN puts the filled 5f levels of protactinium too high and the empty ones too low, which can close a gap.", "r²SCAN can give a metal moments that are too large, or that the real one lacks, and can choose the wrong order."], "caution": "Some of these results are doubtful; see the notes after them.", "values": {"band_gap_eV": 0.0}, "structure": {"cell": {"a": 7.022, "b": 3.991, "c": 7.383, "beta": 107.86}, "sites": [["Na", "1a", 0, 0, 0], ["Na", "1e", 0.5, 0.5, 0], ["Sc", "1f", 0, 0.5, 0.5], ["Pa", "1g", 0.5, 0, 0.5], ["Se", "2m", 0.2305, 0, 0.7243], ["Se", "2n", 0.2409, 0.5, 0.2633]], "relaxed_in": "r²SCAN", "starting_structure": "a calculated one from the Alexandria database"}, "ground_state": {"method": "r²SCAN", "program": "dft", "energy_above_hull_meV_per_atom": 31, "band_gap_eV": 0.0, "band_gap_with_spin_orbit_eV": 0.0, "magnetic_order": "antiferromagnetic"}, "notes_on_the_results": {"notes": ["HSE06's state is the lower of two that were found with the d or f orbitals filled differently, by 19 meV per atom.", "The remaining notes are on the crystal's structure and ground state.", "The ground state's moments on protactinium are the spins alone, without the orbital moments that spin–orbit coupling brings. The real moments on protactinium, and their order, may be quite different, or they may vanish.", "Spin–orbit coupling takes the ground state's density of states at the Fermi level from 0.37 to 0.44 per eV per atom."]}, "run_times": {"this_property": ["HSE06 single point with band energies, 2 runs (16 atoms, 40 k-points, bands at 11 k-points, spin-polarised): 15 to 31 min each on 32 vCPUs (Intel Xeon).", "PBEsol+U single point, 4 runs (16 atoms, 8 k-points, spin-polarised): 19 to 94 s each on 4 vCPUs (Intel Xeon), summing to 3.0 min.", "PBEsol+U search for the lowest filling of the orbitals (16 atoms, 8 k-points, spin-polarised, light settings): 46 s on 4 vCPUs (Intel Xeon).", "Together these used 25 vCPU-hours."]}}